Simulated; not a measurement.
{"formula": "Nd10S19", "space_group": "P4_2/n", "property": "point defect", "of": {"defect": "F on S's site", "site": ["S", "8g", 0.0532, 0.1482, 0.5619]}, "method": {"name": "HSE06 supercell at one k-point, with the atoms held where r²SCAN left them after a search in PBEsol, and corrected for its size", "program": "VASP 6.6.1, with our DFT code for the band gap and the permittivities, and pydefect 0.10.1 for the correction"}, "notes": ["Only the nearest neighbours are listed, so longer bonds may be left out.", "A shallow level's depth isn't the hybrid's own, since the model takes its mass and permittivity from the study in r²SCAN.", "The remaining notes are on the crystal's structure and ground state.", "Nd is calculated as trivalent, with its 4f electrons held in the core, so their moment and levels are left out. Its PAW file is pslibrary's, regenerated with an added f projector that was set by agreement with VASP."], "caution": "Some of these results are doubtful; see the notes after them.", "values": {"host_band_gap_eV": 1.19, "stable_charges": [1, 0], "transition_levels": [{"charges": "+1/0", "above_valence_band_eV": 1.17, "below_conduction_band_eV": 0.02, "kind": "shallow donor"}]}, "structure": {"origin_choice": 2, "cell": {"a": 8.967, "c": 16.221}, "sites": [["Nd", "4e", 0.75, 0.25, 0.1142], ["Nd", "8g", 0.0408, 0.1517, 0.3774], ["Nd", "8g", 0.0557, 0.1455, 0.8973], ["S", "2a", 0.25, 0.25, 0.25], ["S", "4e", 0.75, 0.25, 0.4342], ["S", "8g", 0.0298, 0.6978, 0.2509], ["S", "8g", 0.049, 0.1517, 0.0737], ["S", "8g", 0.0532, 0.1482, 0.5619], ["S", "8g", 0.0779, 0.612, 0.7501]], "relaxed_in": "r²SCAN", "starting_structure": "a calculated one from the Materials Project"}, "ground_state": {"method": "r²SCAN", "program": "our DFT code", "energy_above_hull_meV_per_atom": 0, "magnetic_order_without_4f_moments": "none"}, "notes_on_the_results": {"notes": ["Charges from +1 to −1 were calculated, in a supercell of 116 atoms whose images lie 12.7 Å apart. There, at one mean-value k-point, away from Γ, VASP relaxed twelve defect structures with PBEsol, and then, with r²SCAN, the best at each charge that the defect held. A relaxation stops, often at its first step in the second functional, once it is predicted to gain under 4 meV more in the first or 8 meV in the second, and that gain is counted. One that runs out of steps may have up to 50 meV left. The size correction (after Kumagai and Oba) uses a static permittivity of 15.8 to 18.9 by axis. Of three sites it is on the one that is lowest at a charge of +1, by 0.02 and 0.15 eV in PBEsol. Its other charges were started only there, and on another site its levels may differ. Of the six sites that S has, only three were calculated.", "VASP then ran HSE06 on two of the defect's structures and on the perfect cell, with the atoms held. Those are the states that were stable in r²SCAN or might become so, and the hybrid hasn't tested any other charge. The valence-band top is the perfect cell's highest level, moved by r²SCAN's step from its k-point to the true top, and the gap of 1.2 eV is HSE06's by our DFT code. The 4f electrons of Nd are held in the core, so any band edge, level or trapping that they would bring is left out.", "As the Fermi level rises through the gap, the defect's charge goes from +1 to 0. (+1/0) is shallow: no deeper state of its electron was found, and a hydrogen-like model with a calculated band mass of 0.39 free-electron masses binds it by roughly 0.017 eV. No negative state was found to be stable in the gap.", "Counting from the valence-band top, the study from r²SCAN's energies, in the same gap, has (+1/0) shallow, about 0.017 eV from the conduction-band bottom by a hydrogen-like model.", "At a charge of +1, it has 2 Nd at 2.35 to 2.37 Å and 2 S at 3.18 to 3.51 Å, where S had 5 Nd at 2.86 to 2.99 Å and 3 S at 3.42 to 3.46 Å (of which 3 Nd are now 3.56 Å away and 1 S is now 3.92 Å away), and lies 0.8 Å off the site.", "In HSE06 some of the charge is in a band at a charge of 0, so that state is left out.", "At a charge of −1 the extra electrons spread widely from each of the search's usual starting structures that settled in PBEsol, whose conduction band lies too low. So four distorted starting structures were relaxed again at a k-point where that band lies 0.86 eV higher. The lowest structure that kept those electrons localised gave no such state back at the usual k-point, with its atoms held. A DX centre isn't ruled out.", "These further numbers aren't settled. A state at a charge of 0 isn't counted, since some of the charge is in a band. If it is counted, then by HSE06's own states, at +1 and 0, (+1/0) lies 0.19 eV inside the conduction band. The energy of so spread an electron depends on the cell. At its one k-point, the perfect crystal's lowest empty level lies 0.30 eV above the conduction-band bottom, and the electron gains up to 0.05 eV by exchange with itself.", "The remaining notes are on the crystal's structure and ground state.", "At its size, the gap in r²SCAN is typically 20 to 40% too narrow, by our tests, and can be under half the real one."], "on_the_method": {"known_error": "Twenty donors' levels were 0.13 eV from measured ones on average, but the eight deeper than 0.1 eV were 0.3 off and the worst 1.2."}}, "run_times": {"this_property": ["Our DFT code, r²SCAN single point (58 atoms, 8 k-points): 35 s on 4 vCPUs (AMD EPYC).", "Our DFT code, HSE06 single point (58 atoms, 4 k-points): 3.5 min on 32 vCPUs (AMD EPYC).", "Our DFT code, r²SCAN single point with band energies (58 atoms, 18 k-points, bands at 4 k-points): 19 s on 16 vCPUs (AMD EPYC).", "Our DFT code, r²SCAN DFPT Γ-point phonons, permittivity and Born charges with their ground state (58 atoms, 36 k-points, 144-point k-mesh for the field's response in a reduced basis): 18 min on one H100 GPU.", "pydefect, finite-size charge corrections, 13 runs: 2 to 3 s each on 4 vCPUs, summing to 33 s.", "Its runs, timed or not, include those on the perfect crystal, and the semilocal search for the defect's structures."]}}